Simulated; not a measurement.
{"formula": "La6Al2C", "space_group": "Fm-3m", "property": "plasma frequency and Fermi velocity", "method": {"name": "r²SCAN", "program": "The DFT code and BoltzTraP2 26.3.1", "known_error": "In our tests on 28 metals, its plasma frequencies missed the measured ones by 13% in the median and were mostly too high, most of all in the magnets Fe and FeSn, at 1.7 and 2.6 times the measured."}, "notes": ["BoltzTraP2 interpolated the bands from 2480 irreducible k-points. The sums over the Fermi surface are at 300 K, without spin–orbit coupling. The plasma frequency is Drude's, unscreened. All electrons are taken to have one mean free path λ, which isn't calculated. Correlations that make electrons heavier are left out.", "These are the figures of the magnetic order that is given, and can change much with that order."], "structure": {"cell": {"a": 10.198}, "sites": [["La", "24e", 0.2458, 0, 0], ["Al", "8c", 0.25, 0.25, 0.25], ["C", "4a", 0, 0, 0]], "relaxed_in": "r²SCAN", "starting_structure": "a calculated one from the Alexandria database"}, "values": {"plasma_frequency_eV": 2.54, "rms_fermi_velocity_1e5_m_per_s": 3.78, "resistivity_times_mean_free_path_1e-16_ohm_m2": 31.0}, "ground_state": {"method": "r²SCAN", "program": "dft", "energy_above_hull_meV_per_atom": null, "magnetic_order": "antiferromagnetic"}, "notes_on_the_results": {"notes": ["On their own k-mesh, these sums have 0.51 states per eV and atom at the Fermi level.", "The remaining notes are on the crystal's structure and ground state.", "Each spin is spread over several atoms or lies between them. The spin density's absolute value adds up to 1.03 μB per formula unit, and the moments within atomic spheres, without their signs, to 0.24. The state that counts as parallel spins has a net moment of 1.20 μB per formula unit. DFT often gives a metal weak moments that the real one lacks, so this one's may not be real."]}, "run_times": {"this_property": ["r²SCAN single point with band energies, 2 runs (18 atoms, 256 k-points, spin-polarised): 2.8 min (bands at 28 k-points) and 3.0 min (bands at 58 k-points) on 4 vCPUs (Intel Xeon).", "r²SCAN single point with band energies, 13 runs (18 atoms, 256 k-points, spin-polarised): from 65 s (bands at 132 k-points) to 8.2 min (bands at 320 k-points) on 16 vCPUs, summing to 53 min.", "BoltzTraP2, band interpolation and Boltzmann transport, 6 runs (18 atoms): from 4 s (18 bands, 28 irreducible k-points) to 71 s (20 bands, 2,480 irreducible k-points) on 4 vCPUs, summing to 1.7 min.", "Together these used 15 vCPU-hours."]}}